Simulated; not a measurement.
{"formula": "Th2S3", "space_group": "Pnma", "property": "orbital make-up of the electronic states", "method": {"name": "r²SCAN, with Löwdin's projections of the states", "program": "our DFT code", "known_error": "In our tests on 61 crystals, our DFT code and VASP agreed within 0.05 eV on a centre and 1 point on a share nine times in ten, but another choice of orbitals often changes a share by 10 to 60% of itself, and typically moves a centre by 0.1 eV, or by 0.3 for an early metal's d and 0.7 for a metal's p."}, "notes": ["Our DFT code projects the states on free atoms' orbitals, made orthogonal by Löwdin's method, and our own script averages over energy, so counts and shares are approximate.", "A shell's centre is the mean energy of the middle 80% of its filled states, over all its element's atoms, and its marks are the means around their 10% and 90% points. Its count includes its share of the bonds, so a formally empty shell has one too.", "Energies are from the Fermi level, and states are counted down to −12 eV, or −17 for Th 6d and S 3p. A shell may have gaps between its marks, so its centre is a mean and needn't be a level. Weight in a distant band can pull a mark far out, and the centre too.", "Densities of states are of both spins, and are converged to about 5%, except beside narrow peaks and in dips. Those at the Fermi level are averaged over about 0.1 eV, so beside a steep edge they take in its tail.", "The rest of the states lies in shells that aren't named, such as most elements' outer s, or in no orbital, as between the atoms. Most metals' empty p shells aren't projected on, so their neighbours' counts and shares take in part of that weight.", "The d shell of Th is wide enough to take in part of the neighbours' states, so its weight in the filled states and at the Fermi level can be too high.", "The f shell of Th is empty in the free atom, so its count is mixed in from other states, and its weight in the filled states and at the Fermi level depends much on the projection.", "These states are calculated without spin–orbit coupling, which would split Th 5f and Th 6d."], "caution": "The crystal's structure or ground state is in some doubt; see the notes after the results.", "values": {"filled_shells": {"Th 6d": {"electrons_per_atom": 2.5, "centre_eV": null, "lower_mark_eV": null, "upper_mark_eV": -0.4}, "Th 5f": {"electrons_per_atom": 0.6, "centre_eV": -3.01, "lower_mark_eV": -5.3, "upper_mark_eV": -0.2}, "S 3p": {"electrons_per_atom": 4.4, "centre_eV": -4.68, "lower_mark_eV": -6.2, "upper_mark_eV": -3.4}}, "states_at_the_fermi_level_per_eV_per_atom": 0.43, "mean_states_per_eV_per_atom_in_ranges_from_the_fermi_level": {"−1.5 to 0 eV": 0.25, "−0.3 to 0 eV": 0.41, "0 to 0.3 eV": 0.46, "0 to 1.5 eV": 1.31}, "shares_at_the_fermi_level_percent": {"Th 6d": 52, "Th 5f": 33, "S 3p": 6, "the rest": 9}, "states_at_the_fermi_level_per_eV_per_atom_of_its_element": {"Th 6d": 0.56, "Th 5f": 0.36, "S 3p": 0.043}}, "structure": {"cell": {"a": 10.877, "b": 3.932, "c": 10.982}, "sites": [["Th", "4c", 0.0186, 0.25, 0.1836], ["Th", "4c", 0.1955, 0.25, 0.5142], ["S", "4c", 0.1243, 0.25, 0.9444], ["S", "4c", 0.2812, 0.25, 0.2021], ["S", "4c", 0.447, 0.25, 0.8763]], "relaxed_in": "r²SCAN", "starting_structure": "a calculated one from the Materials Project"}, "ground_state": {"method": "r²SCAN", "program": "our DFT code", "energy_above_hull_meV_per_atom": 0, "magnetic_order": "ferromagnetic", "kind_of_order_is_decided_in_this_method": false}, "notes_on_the_results": {"notes": ["Part of Th 6d lies far down, among the s bands, which pull its lower mark down to −12.1 eV, and can pull its centre too, which comes out at −4.64 eV, so neither is given as a value.", "Within 1.5 eV of the Fermi level the density of states, per eV and atom and averaged over about 0.1 eV, is highest (2.66) at the upper end of that range. Within 1.5 eV of the Fermi level it is lowest (0.068) at the lower end of that range.", "The remaining notes are on the crystal's structure and ground state.", "Learned potentials relaxed some other structures of this formula and put them higher, and DFT didn't calculate them, so one may still be lower.", "The magnetic order is undecided, since the lowest states are too close to rank with confidence. DFT often gives a metal weak moments that the real one lacks, so this one's may not be real."]}, "run_times": {"this_property": ["Our DFT code, r²SCAN single point with density of states, 2 runs (20 atoms, 612-point k-mesh for the density of states, spin-polarised): 2.7 min (144 k-points) and 3.9 min (350 k-points) on 16 vCPUs (AMD EPYC)."]}}